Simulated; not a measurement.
{"formula": "Ba3MnSn2O9", "space_group": "P-3m1", "property": "infrared spectrum", "method": {"name": "r²SCAN+U (U = 1.7 eV on Mn), from the harmonic vibrations at Γ and the Born charges, with those charges from Berry phases, and with the electronic permittivity in HSE06", "program": "dft", "known_error": "In our tests of r²SCAN on 200 measured infrared and Raman lines of 41 crystals, half of the frequencies were within 1.6% and nine in ten within 7%, soft ones worst, but no intensity was compared with a measurement; none of those tests was on a magnet."}, "notes": ["In our tests HSE06's electronic permittivity was 5% below the measured one in MnO, and 7 to 25% below PBEsol+U's in four oxides.", "By symmetry, the optical modes are 4A1g + 5Eg, seen in Raman spectra alone; 7A2u + 9Eu, seen in infrared spectra alone; and 2A1u + A2g, seen in neither.", "Only a few kinds of bond are examined in naming a mode's motion, so it may also stretch others.", "The magnetic order has less symmetry than the atoms, and the modes are averaged over its domains, so any splitting that it causes is left out.", "The lines are at their harmonic, transverse frequencies. Stability away from Γ wasn't calculated. Intensities are areas, averaged over directions and for a mole of the formula as it's written. A relative one has the largest as 100, and is null where symmetry forbids the line. Brackets give the direction of the field that is absorbed. Only the main shares of the kinetic energy are given.", "The values leave out spin–orbit coupling.", "The remaining notes are on the crystal's structure and ground state.", "In our tests on oxides, the gap in r²SCAN with a U missed measured ones by 0.5 eV on average, and was about as often too wide as too narrow.", "r²SCAN+U can choose the wrong magnetic order, or give one to a crystal that really has none."], "structure": {"cell": {"a": 5.736, "c": 7.024}, "sites": [["Ba", "1a", 0, 0, 0], ["Ba", "2d", "1/3", "2/3", 0.337], ["Mn", "1b", 0, 0, 0.5], ["Sn", "2d", "1/3", "2/3", 0.8272], ["O", "3e", 0.5, 0, 0], ["O", "6i", 0.1606, 0.8394, 0.6597]], "relaxed_in": "r²SCAN+U (U = 1.7 eV on Mn)", "starting_structure": "a calculated one from the Alexandria database"}, "values": {"infrared_active_lines": 16, "strongest_line_cm-1": 238, "its_intensity_km_per_mol": 5669, "total_intensity_km_per_mol": 16181, "highest_polar_longitudinal_frequency_cm-1": 760, "lines": [{"frequency_cm-1": 111, "symmetry": "A2u (∥ c)", "relative_intensity": 0, "raman_active": false, "kinetic_energy": "Ba 94%"}, {"frequency_cm-1": 116, "symmetry": "Eg", "relative_intensity": null, "raman_active": true, "kinetic_energy": "Ba 93%"}, {"frequency_cm-1": 119, "symmetry": "A1g", "relative_intensity": null, "raman_active": true, "kinetic_energy": "Ba 91%"}, {"frequency_cm-1": 120, "symmetry": "Eu (⊥ c)", "relative_intensity": 0, "raman_active": false, "kinetic_energy": "Ba 93%"}, {"frequency_cm-1": 151, "symmetry": "Eu (⊥ c)", "relative_intensity": 6, "raman_active": false, "kinetic_energy": "Ba 53%, Sn 30%"}, {"frequency_cm-1": 153, "symmetry": "A2u (∥ c)", "relative_intensity": 3, "raman_active": false, "kinetic_energy": "Ba 54%, Sn 27%"}, {"frequency_cm-1": 170, "symmetry": "A2g", "relative_intensity": null, "raman_active": false, "kinetic_energy": "O 100%"}, {"frequency_cm-1": 179, "symmetry": "Eg", "relative_intensity": null, "raman_active": true, "kinetic_energy": "O 82%"}, {"frequency_cm-1": 182, "symmetry": "A1u", "relative_intensity": null, "raman_active": false, "kinetic_energy": "O 100%"}, {"frequency_cm-1": 185, "symmetry": "Eu (⊥ c)", "relative_intensity": 3, "raman_active": false, "kinetic_energy": "O 85%"}, {"frequency_cm-1": 238, "symmetry": "Eu (⊥ c)", "relative_intensity": 100, "raman_active": false, "kinetic_energy": "O 73%, Sn 27%"}, {"frequency_cm-1": 250, "symmetry": "A2u (∥ c)", "relative_intensity": 31, "raman_active": false, "kinetic_energy": "O 58%, Sn 35%"}, {"frequency_cm-1": 251, "symmetry": "A1g", "relative_intensity": null, "raman_active": true, "kinetic_energy": "Sn 86%"}, {"frequency_cm-1": 252, "symmetry": "Eg", "relative_intensity": null, "raman_active": true, "kinetic_energy": "Sn 79%, O 19%"}, {"frequency_cm-1": 260, "symmetry": "A1u", "relative_intensity": null, "raman_active": false, "kinetic_energy": "O 100%"}, {"frequency_cm-1": 262, "symmetry": "Eu (⊥ c)", "relative_intensity": 3, "raman_active": false, "kinetic_energy": "O 99%"}, {"frequency_cm-1": 313, "symmetry": "A2u (∥ c)", "relative_intensity": 16, "raman_active": false, "kinetic_energy": "Mn 52%, O 46%"}, {"frequency_cm-1": 321, "symmetry": "Eu (⊥ c)", "relative_intensity": 19, "raman_active": false, "kinetic_energy": "O 52%, Mn 44%"}, {"frequency_cm-1": 345, "symmetry": "Eu (⊥ c)", "relative_intensity": 6, "raman_active": false, "kinetic_energy": "O 67%, Mn 28%"}, {"frequency_cm-1": 355, "symmetry": "Eg", "relative_intensity": null, "raman_active": true, "kinetic_energy": "O 100%"}, {"frequency_cm-1": 394, "symmetry": "A1g", "relative_intensity": null, "raman_active": true, "kinetic_energy": "O 97%"}, {"frequency_cm-1": 404, "symmetry": "A2u (∥ c)", "relative_intensity": 0, "raman_active": false, "kinetic_energy": "O 74%, Mn 23%"}, {"frequency_cm-1": 427, "symmetry": "Eu (⊥ c)", "relative_intensity": 10, "raman_active": false, "kinetic_energy": "O 97%", "motion": "stretches Sn–O"}, {"frequency_cm-1": 499, "symmetry": "Eg", "relative_intensity": null, "raman_active": true, "kinetic_energy": "O 99%", "motion": "stretches Sn–O and Mn–O"}, {"frequency_cm-1": 547, "symmetry": "A2u (∥ c)", "relative_intensity": 36, "raman_active": false, "kinetic_energy": "O 95%", "motion": "stretches Sn–O and Mn–O"}, {"frequency_cm-1": 593, "symmetry": "Eu (⊥ c)", "relative_intensity": 49, "raman_active": false, "kinetic_energy": "O 96%", "motion": "stretches Sn–O"}, {"frequency_cm-1": 693, "symmetry": "A1g", "relative_intensity": null, "raman_active": true, "kinetic_energy": "O 98%", "motion": "stretches Sn–O and Mn–O"}, {"frequency_cm-1": 751, "symmetry": "A2u (∥ c)", "relative_intensity": 2, "raman_active": false, "kinetic_energy": "O 97%", "motion": "stretches Sn–O"}]}, "ground_state": {"method": "r²SCAN+U", "program": "dft", "energy_above_hull_meV_per_atom": 49, "magnetic_order": "antiferromagnetic"}, "notes_on_the_results": {"notes": ["The Born charges, as means over directions and each element's atoms, are 2.75 for Ba, 4.70 for Mn, 5.15 for Sn and −2.58 for O. A line's dipole needn't follow from the mean Born charges, since their principal values run from −4.54 to −1.68 for O."]}, "run_times": {"this_property": ["r²SCAN+U finite-difference Γ-point phonons with their ground state (30 atoms, 72 k-points, spin-polarised): 12 min on 16 vCPUs (AMD EPYC).", "r²SCAN+U single point with Berry-phase polarisation, 28 runs (30 atoms, 168 k-points, spin-polarised): 19 s to 4.1 min each on 16 vCPUs, summing to 44 min.", "HSE06 single point (30 atoms, 18 k-points, spin-polarised): 34 s on 16 vCPUs (AMD EPYC).", "HSE06 DFPT permittivity and Born charges with their ground state (30 atoms, 18 k-points, further k-points of its own for the field's response, spin-polarised): 24 min on 32 vCPUs (Intel Xeon).", "Together these used 28 vCPU-hours."]}}